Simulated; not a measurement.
{"defect": "interstitial B", "place": "1.6 Å from the electrode's outer plane at interface 1", "stack": "amorphous Al₂O₃ between Mo(110) electrodes", "series": ["Interstitial B, in a stack of amorphous Al₂O₃ between Mo(110) electrodes, by its depth", "Interstitials at interface 1, in a stack of amorphous Al₂O₃ between Mo(110) electrodes, by the element", "Interstitial B at the interface, for amorphous Al₂O₃ between electrodes, by the electrode"], "model": "The clean cell has 245 atoms and an area of 112 Å², with sides of 10.3 and 10.9 Å. It repeats the electrode and the oxide with no vacuum, so it's a shorted capacitor with two interfaces, whose outer planes of metal are 18.4 Å apart. The electrode is 5 atomic planes of bcc Mo(110). It has r²SCAN's lattice. The oxide has its exact formula, with no further oxygen for the electrode. So thin a glass lies partly in layers along the electrodes. The learned potential PET-MAD melted the oxide and cooled it over 19 ps to its bulk's density, with springs that kept the electrode whole and the layers from mixing. r²SCAN took the lowest of 3 such stacks, moved oxygen between its faces and its middle to let out a frozen charge, tried 56 local disturbances on it (none of the last round lowered it by over 0.06 eV), and relaxed its atoms and period. It is one model, and a real interface has many structures. A barrier comes from a straight line through the oxide's inner potentials, extended towards the metal, though in a glass they can bend. ", "method": "Plane-wave PAW DFT, with waves that fade out about a cutoff of 510 eV and end at 561, a shifted 2×2×1 k-mesh and 0.2 eV of Gaussian smearing, extrapolated to none. The meta-GGA r²SCAN relaxed all the atoms. The screened hybrid HSE06, the meta-GGA LAK and the GGA PBEsol are single points on its structures. Each functional's last run had a search for lower electronic states, and a free spin unless a note says otherwise. A hybrid gives the oxide the widest gap of these, and is the least suited to the metal. The learned potential PET-MAD tried it in 14 voids of this region, and relaxed 26 more starts around the best. r²SCAN relaxed 4 of the resulting forms. Before r²SCAN's lowest form was chosen, another learned potential relaxed 64 distortions of the best so far, and r²SCAN relaxed 3 of the new forms that it gave. The lattice is the clean stack's. Every formation energy includes r²SCAN's step to a 4×4×1 mesh, which is +0.01 eV. The oxide's band edges are its bulk's in the same functional, lined up by the potential at its inner atoms. A glass's lie in the tails of its bands. The cell is neutral, so any charge on the defect comes from the electrodes, whose Fermi level sets it. Every value is for this cell's 8.9 × 10¹³ defects per cm², with no correction to a lone defect. Inside the oxide that density favours smaller charges, lowers a positive defect's levels and raises a negative one's. No value has vibrations or temperature.", "known_errors": "Against 10 measured barriers for electrons, in stacks with stoichiometric interfaces, HSE06 was 1.34 eV off on average (42% of their size), mostly too low. That failed our check, as it did no better between like cases than predicting no change. Against 8 measured barriers for electrons, in stacks with oxidised interfaces, HSE06 was 0.80 eV off on average (25% of their size), mostly too low. That failed our check, as it did no better between like cases than predicting no change. A defect's shift of the barrier had the measured sign in 9 of 9 cases in HSE06, as a median over sites, though 7 of those medians were under 0.1 eV. No formation energy or size of a shift was checked. Where this model's barriers differ from a real gate's, a defect inside the oxide can take another charge there, and its energy differs by about its charge times that. In r²SCAN, doubling the cell's area (at one k-point) lowered the formation energies of charged defects inside the oxide by 0.07 to 0.21 eV in HfO₂ (four cases, averaging 3.5% of their mean size) and by 0.4 to 0.5 eV in SiO₂ (three, 23%). It moved two in amorphous Al₂O₃ by −0.1 and +0.7 eV, the second of which had rebuilt the small cell's glass, and two at an interface by up to 0.06 eV. A harder search, from other random starts, agreed within 0.02 eV in 22 of 23 sampled cases, and lowered one O vacancy in a glass by 1.4 eV (23%). Both used only PET-MAD. Further starts from another learned potential lowered 5 of 50 cases by over 0.1 eV, by a median of 0.4 eV (19%) and up to 4.8, and the method says whether this case had those. No search annealed, so a lower form can still be missed, above all in a glass.", "notes": ["In r²SCAN the bonding also changed over 5 Å from the defect (O113–Al186), which is particular to this model, and the bands' shifts include that dipole.", "The barrier's shift is this form's, and not the defect's in general. In r²SCAN another form, in which no atom has left its site, is 0.15 eV higher, and at this cell's density shifts it by +0.24 eV instead of −0.16.", "In LAK the program warned that some Bader basins are unstable, as they can be in a metal, so those atoms' charges are less sure."], "conventions": "A formation energy exchanges atoms with α-rhombohedral B. A solid element has its r²SCAN structure and no spin. Edges and peaks count from the Fermi level, and the near atoms' places from the defect, with z rising through the oxide from interface 1 to 2. The barrier runs from the Fermi level to the oxide's conduction edge. The bands' shift fades towards a far electrode because the two are shorted. The barrier's shift follows that of the bands back to the nearer interface, and a positive one raises the electrode's effective work function. A peak is one in the density of Kohn–Sham states on the oxide's atoms near the defect, between −5 and +2.8 eV, and isn't a charge transition level. An orbital of both spins that lay wholly on those atoms would count as two states.", "formation_energy_eV": {"HSE06": 0.07, "LAK": 0.21, "r²SCAN": -0.09, "PBEsol": -0.33}, "electron_barrier_of_the_clean_interface_eV": {"HSE06": 1.88, "LAK": 1.63, "r²SCAN": 1.53, "PBEsol": 1.1}, "shift_of_that_barrier_eV": {"HSE06": -0.15, "LAK": -0.16, "r²SCAN": -0.16, "PBEsol": -0.15}, "agreement_of_the_functionals": {"formation_energy": "opposite signs, with a spread of 0.54 eV, or 309% of its mean size", "shift_of_the_barrier": "the same sign in all, with a spread of 0.01 eV, or 6% of its mean size"}, "relaxed_structure": {"r²SCAN": {"bonds_angstrom": {"B246": {"Al160": 2.14, "Mo65": 2.2, "Al148": 2.41, "Al232": 2.42, "Mo76": 2.43, "Mo80": 2.43}}, "new_bonds_between_host_atoms_angstrom": {"O90–Al160": 1.99, "O113–Al186": 2.24, "O114–Al118": 2.23, "O114–Al243": 1.91, "Al160–O221": 1.9, "Al207–O237": 2.17}, "broken_bonds_angstrom": {"Mo65–O231": 3.18, "Mo66–O86": 2.9, "Mo71–Al160": 3.67, "Mo80–Al160": 3.47, "O201–Al243": 3.26}, "largest_move_of_a_host_atom_angstrom": {"within 5 Å": 1.29, "beyond": 0.35}, "near_atoms_angstrom": {"B246": [0.0, 0.0, 0.0], "Al160": [1.25, -0.47, 1.68], "Mo65": [-0.69, -1.12, -1.77], "Al148": [-1.31, -1.78, 0.94], "Al232": [-2.17, 0.76, 0.74], "Mo76": [-0.92, 1.66, -1.52], "Mo80": [1.71, 0.89, -1.48], "Al136": [0.48, 2.43, 0.6], "O90": [1.72, 1.45, 1.9], "O114": [0.53, -2.25, 1.93], "O231": [-2.86, -0.88, 0.55], "Mo71": [1.93, -1.86, -1.65], "O221": [0.58, -0.17, 3.43], "Al222": [3.09, 1.65, 0.66], "O204": [-2.47, 0.81, 2.55], "Mo66": [-3.27, -0.57, -1.56], "O122": [-1.73, -1.74, 2.74]}}}, "other_minima_without_the_electronic_search": {"r²SCAN": [{"eV_higher": 0.15, "bonded_to": "three Al and three Mo"}, {"eV_higher": 0.21, "bonded_to": "five Mo and one Al"}, {"eV_higher": 0.24, "bonded_to": "three Mo"}, {"eV_higher": 0.39, "bonded_to": "three Al and three Mo"}, {"eV_higher": 0.59, "bonded_to": "two Mo and two O"}]}, "electrons": {"HSE06": {"oxide_edges_nearest_the_defect_in_the_clean_stack_eV": {"valence": -3.56, "conduction": 1.88}, "those_edges_as_the_layer_of_defects_shifts_them_eV": {"valence": -3.45, "conduction": 1.99}, "peaks_that_it_adds_in_that_gap": [{"eV": -2.77, "state": "filled", "states_on_the_near_atoms": 0.4, "mostly_on": ["B246", "Al148"]}], "bader_electrons_gained_by_the_electrode": -0.87, "bader_charges": {"B246": -2.1, "Al160": 2.44, "Mo65": 0.02, "Al148": 2.48, "Al232": 2.31, "Mo76": -0.41, "Mo80": -0.29}, "their_changes_from_the_clean_stack": {"Al160": 0.79, "Mo65": -0.06, "Al148": -0.07, "Al232": 0.26, "Mo76": 0.18, "Mo80": 0.32}, "spin_on_the_near_atoms_muB": 0.0, "shift_of_the_oxide's_bands_eV_by_distance_from_that_interface": {"4 Å": 0.1, "7 Å": -0.09, "10 Å": -0.11, "12 Å": -0.07, "15 Å": -0.03}}, "LAK": {"oxide_edges_nearest_the_defect_in_the_clean_stack_eV": {"valence": -2.86, "conduction": 1.63}, "those_edges_as_the_layer_of_defects_shifts_them_eV": {"valence": -2.77, "conduction": 1.71}, "peaks_that_it_adds_in_that_gap": [{"eV": -2.46, "state": "filled", "states_on_the_near_atoms": 0.4, "mostly_on": ["B246", "O231", "Al148"]}], "bader_electrons_gained_by_the_electrode": -0.93, "bader_charges": {"B246": -2.32, "Al160": 2.48, "Mo65": 0.06, "Al148": 2.51, "Al232": 2.34, "Mo76": -0.37, "Mo80": -0.21}, "their_changes_from_the_clean_stack": {"Al160": 0.85, "Mo65": -0.02, "Al148": -0.07, "Al232": 0.31, "Mo76": 0.18, "Mo80": 0.4}, "spin_on_the_near_atoms_muB": 0.0, "shift_of_the_oxide's_bands_eV_by_distance_from_that_interface": {"4 Å": 0.08, "7 Å": -0.1, "10 Å": -0.12, "12 Å": -0.07, "15 Å": -0.03}}, "r²SCAN": {"oxide_edges_nearest_the_defect_in_the_clean_stack_eV": {"valence": -2.84, "conduction": 1.53}, "those_edges_as_the_layer_of_defects_shifts_them_eV": {"valence": -2.75, "conduction": 1.63}, "peaks_that_it_adds_in_that_gap": [{"eV": -2.45, "state": "filled", "states_on_the_near_atoms": 0.4, "mostly_on": ["B246", "O231", "Al148"]}], "bader_electrons_gained_by_the_electrode": -0.88, "bader_charges": {"B246": -2.16, "Al160": 2.46, "Mo65": 0.03, "Al148": 2.49, "Al232": 2.32, "Mo76": -0.39, "Mo80": -0.27}, "their_changes_from_the_clean_stack": {"Al160": 0.8, "Mo65": -0.06, "Al148": -0.07, "Al232": 0.28, "Mo76": 0.17, "Mo80": 0.32}, "spin_on_the_near_atoms_muB": 0.0, "shift_of_the_oxide's_bands_eV_by_distance_from_that_interface": {"4 Å": 0.09, "7 Å": -0.1, "10 Å": -0.12, "12 Å": -0.07, "15 Å": -0.03}}, "PBEsol": {"oxide_edges_nearest_the_defect_in_the_clean_stack_eV": {"valence": -2.52, "conduction": 1.1}, "those_edges_as_the_layer_of_defects_shifts_them_eV": {"valence": -2.43, "conduction": 1.19}, "peaks_that_it_adds_in_that_gap": "none found", "bader_electrons_gained_by_the_electrode": -0.78, "bader_charges": {"B246": -1.94, "Al160": 2.38, "Mo65": 0.0, "Al148": 2.41, "Al232": 2.2, "Mo76": -0.34, "Mo80": -0.24}, "their_changes_from_the_clean_stack": {"Al160": 0.77, "Mo65": -0.07, "Al148": -0.09, "Al232": 0.24, "Mo76": 0.17, "Mo80": 0.26}, "spin_on_the_near_atoms_muB": 0.0, "shift_of_the_oxide's_bands_eV_by_distance_from_that_interface": {"4 Å": 0.08, "7 Å": -0.08, "10 Å": -0.11, "12 Å": -0.07, "15 Å": -0.03}}}, "run_times": ["survey of an interstitial's places with the learned potential PET-MAD (246 atoms): 136 s on 16 vCPUs (AMD EPYC).", "search of the defect's forms with the learned potential PET-MAD (246 atoms): 213 s on 16 vCPUs (Intel Xeon).", "relaxation with r²SCAN, 9 runs (245 to 246 atoms): 64 to 824 s each on 16 vCPUs (AMD EPYC, AMD EPYC 9755, Intel Xeon, Intel Xeon 6975P-C).", "single point with r²SCAN, 4 runs (245 to 246 atoms): 289 to 2,940 s each on 16 vCPUs (AMD EPYC, AMD EPYC 9R45, Intel Xeon).", "relaxations with a learned potential, and not DFT (246 atoms): 14 s on one shared H100.", "single point with HSE06 (245 atoms): 140 s on one H200.", "run in the DFT code that needed a larger machine (246 atoms): 7,095 s on 32 vCPUs (AMD EPYC 9755).", "single point with HSE06 (246 atoms): 9,063 s on 60 vCPUs (Intel Xeon).", "single point with LAK, 2 runs (245 to 246 atoms): 856 to 2,301 s each on 16 vCPUs (AMD EPYC, Intel Xeon 6975P-C).", "single point with PBEsol, 2 runs (245 to 246 atoms): 399 to 774 s each on 16 vCPUs (AMD EPYC)."]}